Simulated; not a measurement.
{"formula": "BiMg2CrO6", "space_group": "Cmcm", "property": "lattice thermal conductivity", "of": {"temperature_K": 300}, "method": {"name": "harmonic phonons by finite displacements in r²SCAN+U", "program": "Our DFT code for the forces and phonopy 4.13 for the interpolation, with our own scripts for the force constants and sums", "known_error": "In our tests of r²SCAN, 11 of 136 crystals with a measured structure had an imaginary mode, and in 7 crystals whose lowest mode was at 20i to 73i cm⁻¹, VASP's lay within 9 cm⁻¹ of it."}, "notes": ["Its magnetic state has less symmetry than its space group, as has any distortion that comes with it, which can split modes, and where it makes two kinds of one named point, the softer is listed.", "Wavevectors q are in the reciprocal axes of the conventional cell. After ≡ comes the shortest equivalent one.", "The vibrations are calculated without spin–orbit coupling, which can shift them with such heavy atoms.", "The remaining notes are on the crystal's structure and ground state.", "r²SCAN+U can choose the wrong magnetic order, or give one to a crystal that really has none."], "caution": "Some of these results are doubtful; see the notes after them.", "structure": {"cell": {"a": 7.923, "b": 12.336, "c": 5.4}, "sites": [["Bi", "4c", 0, 0.0928, 0.25], ["Mg", "8g", 0.1936, 0.4112, 0.25], ["Cr", "4c", 0, 0.6974, 0.25], ["O", "8e", 0.1687, 0, 0], ["O", "8f", 0, 0.3843, 0.0073], ["O", "8g", 0.1695, 0.7781, 0.25]], "relaxed_in": "r²SCAN+U (U = 1 eV on Cr)", "starting_structure": "a calculated one from the Open Quantum Materials Database"}, "values": {"conductivity_W_per_m_K": null}, "ground_state": {"method": "r²SCAN+U", "program": "our DFT code", "energy_above_hull_meV_per_atom": 58, "magnetic_order": "ferromagnetic", "kind_of_order_is_decided_in_this_method": false}, "notes_on_the_results": {"notes": ["No conductivity was calculated, since the Boltzmann equation needs every phonon to be real.", "With so small a gap the electrons are smeared by 0.15 eV, as a metal's are, which can put some of them across it.", "There are imaginary modes at 2 of the 6 wavevectors that were calculated. The lowest calculated mode is 46i cm⁻¹ at the zone-boundary point q = (1, 0, 0) ≡ (0, 1, 0). It has 64% of its kinetic energy on O, 19% on Bi and 14% on Cr. O moves furthest. So the crystal would distort at 0 K, unless zero-point motion prevents it. Heat can make such a structure stable, which harmonic phonons can't show.", "The remaining notes are on the crystal's structure and ground state.", "The magnetic order is undecided, since the lowest states are too close to rank with confidence.", "The gap depends on the order: in r²SCAN+U and on the same k-points, another state, with opposed spins and no net moment, has a gap that is 0.13 eV wider.", "In our tests on oxides of tetravalent or pentavalent Cr, so narrow a gap in r²SCAN with a U was typically a quarter of HSE06's. So it may be several times too narrow, though the only one that we could set against measurement was too wide."]}, "run_times": {"this_property": ["Our DFT code, r²SCAN+U single point, 175 runs (spin-polarised): from 35 s (20 atoms, 192 k-points) to 8.2 min (40 atoms, 256 k-points) on 16 vCPUs, summing to 8.7 h.", "phonopy, phonon spectrum and thermal properties from given force constants (20 atoms): 2 s on 4 vCPUs (AMD EPYC).", "phonopy, phonon density of states from given force constants (20 atoms): 2 s on 4 vCPUs (AMD EPYC).", "Together these used 140 vCPU-hours."]}}